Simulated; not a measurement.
{"formula": "Mg5Au6Zn", "space_group": "Immm", "property": "Bader charges", "method": {"name": "r²SCAN, with Bader's analysis of the density", "program": "our DFT code", "known_error": "In our tests on over 100 crystals, our DFT code's and VASP's mean charges of an element differed by 0.01 e in the median, and by about 0.3 e at most, in perchlorates, where our DFT code's match a calculation with all the electrons."}, "notes": ["Sites are numbered by element in the order of the structure's list, and are given only where an element's atoms differ by 0.05 e or more.", "A Bader charge is not an oxidation state: in a salt it's usually smaller, and in an alloy it also counts how the atoms share the space.", "Our own script averages the atoms' charges, and gives any maximum of the density on a bond between two like atoms of a non-metal or metalloid to those atoms.", "Electrons between the atoms, as in an electride, count as an atom's unless the density has a maximum there.", "The values leave out spin–orbit coupling."], "structure": {"cell": {"a": 4.604, "b": 6.486, "c": 13.788}, "sites": [["Mg", "2a", 0, 0, 0], ["Mg", "4i", 0, 0, 0.3286], ["Mg", "4j", 0.5, 0, 0.166], ["Au", "4h", 0, 0.2409, 0.5], ["Au", "8l", 0, 0.2558, 0.1621], ["Zn", "2d", 0.5, 0, 0.5]], "relaxed_in": "r²SCAN", "starting_structure": "a calculated one from the Alexandria database"}, "values": {"mean_charges_e": {"Mg": 1.62, "Au": -1.44, "Zn": 0.53}, "charges_of_unlike_sites_e": {"Au1": -1.3, "Au2": -1.51}, "mean_basin_volumes_Å3": {"Mg": 5.6, "Au": 27.6, "Zn": 12.3}}, "ground_state": {"method": "r²SCAN", "program": "our DFT code", "energy_above_hull_meV_per_atom": 3, "magnetic_order": "none"}, "run_times": {"this_property": ["Our DFT code, r²SCAN single point with Bader charges (12 atoms, 480 k-points): 14 s on 16 vCPUs (AMD EPYC)."]}}